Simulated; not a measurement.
{"layers_of": "CH3O", "formula": "CH3O", "series": "Only the coverage changes.", "face": "TiN(100)", "about": "Part of a network of reactions for the thermal atomic layer deposition of TiN on itself. The slab was cut from the crystal at rev-vdW-DF2's lattice (a = 4.230 Å), and is 6.4 Å thick, with its lowest 50% of atoms held and N and Ti outermost. In rev-vdW-DF2 it had the lowest surface energy of 6 endings with the film's own formula, of 6 low-index faces that aren't polar, each in its smallest cell. In rev-vdW-DF2's tests of this slab with Cl, CO and an adatom, a finer k-mesh than the energies' moved an energy of adsorption by up to 0.03 eV (1.4%), a wider cell (where the site was the same) by 0.010 eV (0.5%), and more held layers by 0.12 eV (6.2%), where the percentages are of those energies' mean size. Its low work function can bring the program's warning of density in the vacuum, but 7.5 Å more vacuum moved the energies of NH₃, NH₂ and Br by under 0.001 eV (0.1% of their binding). Vibrations are taken on a rigid slab, so by the reduced mass the stretch of a bond to one of its N, other than H's, can be a quarter or more too low.", "method": "Plane-wave PAW DFT in our DFT code. rev-vdW-DF2 made the structures and vibrations, from starts that learned potentials proposed, and r²SCAN+rVV10, optB88-vdW and RPBE are single points on those structures. optB88-vdW is close kin to rev-vdW-DF2, so their agreement shows little. RPBE has no dispersion, so it binds large fragments too weakly, to the slab and to each other. A star marks what is adsorbed. Energies are electronic, with no zero-point energy unless they say so. PET-MAD ran with D3 dispersion. The slab is Ti48N48, with its lowest 48 atoms held, in a cell of 1.07 nm² by 25 Å, with a dipole correction. Its k-mesh is 2×2 shifted for structures and 3×3 for energies, which are extrapolated from a Gaussian smearing of 0.2 eV. Each energy had a search for lower electronic states. rev-vdW-DF2's also tested for a magnet, and the other methods have spin only where it found one. Each layer is the lowest that was found with every copy whole and touching the slab, and with no atom of the slab over about 1.8 Å from its site. It has to repeat with the cell, so an order that doesn't fit is missed. Copies may not come within bonding distance, of about 1.25 single bonds, except by metal, Si or B atoms, or as bare P. Nothing here tests a layer against breaking up, or against a compound of the film.", "known_errors": ["Against 9 binding energies of H, O and small molecules on Ru, Rh and Ir, derived from measurements, the mean absolute error was 0.33 eV (29% of the mean size) in rev-vdW-DF2, 0.49 (43%) in r²SCAN+rVV10, 0.33 (29%) in optB88-vdW and 0.29 (25%) in RPBE. In rev-vdW-DF2, all of them were too strong. RPBE's error is mostly that of NH₃ and two alkanes, which it binds too weakly or not at all. In rev-vdW-DF2, 7 differences between them of over 0.2 eV (0.61 on average) were 25% off, and 100% had the right sign. So rev-vdW-DF2 missed our pass mark (0.2 eV and 25%, with differences under 50% off and 85% right in sign). Trends between faces are barely tested. No measured case had a halogen, a precursor or a large ligand, or was on Mo or a compound.", "Against the 7 densest layers seen in vacuum on Ru and Rh, the mean absolute error was 0.10 of a layer (17% of the mean size) in rev-vdW-DF2, 0.14 (23%) in r²SCAN+rVV10, 0.10 (17%) in optB88-vdW and 0.08 (14%) in RPBE. Ours end where one more molecule binds by under 30 kT, partly at assumed temperatures, and Cl's and Br's were 56% and 31% too dense in rev-vdW-DF2, though slow sticking may limit the measured ones. Against 2 measured falls of binding with coverage on Ru, the mean absolute error was 0.18 eV (41% of the mean size) in rev-vdW-DF2, 0.15 (34%) in r²SCAN+rVV10, 0.18 (40%) in optB88-vdW and 0.07 (16%) in RPBE. So rev-vdW-DF2 met our pass mark (20% in the layers, and 0.2 eV and 50% in the falls). No measured case was of a large ligand, or on Mo or a compound.", "For 42 random fragments and faces, a search twice as long from another seed differed by 0.010 eV a copy on average over 216 counts (4% of their mean change with coverage), and 0.24 at worst, where no atom of the slab had moved by over 0.8 Å. Where one had, it was 0.037 eV a copy on average over 69 counts (11% of their mean change with coverage), and 0.23 at worst.", "In 54 random cases with no spin in the narrower cells, VASP's r²SCAN+rVV10 gave the changes in a copy's mean energy with coverage within 0.011 eV of this program's on average (2.4% of their mean size), and 0.05 eV at worst."], "search": "At each count the learned potential PET-MAD began 48 to 96 relaxations, of ordered and random arrangements and of changes to the lowest. Another learned potential also ranked the lowest, with short anneals. DFT relaxed up to 5 of each count, and a lower one may exist.", "reaction": "CH4(g) + H2O(g) → CH3O* + 1.5 H2(g)", "how_to_read": "A further copy's energy is the mean for those added since the row before. Structures have z from the clean slab's highest atom, and leave out H. Distances between copies leave out H. Only the last listed copy vibrates, with everything else still, and it needn't be a typical one.", "clean_face_in_rev-vdW-DF2": {"sides_Å": [[10.78, 0.0], [-4.15, 9.96]], "repeats_of_its_smallest_cell": 12, "work_function_eV": 3.17, "highest_atoms_Å": "Ti 2.91 7.05 -2.17; Ti 5.40 5.39 -2.17; Ti 7.89 3.73 -2.17; Ti -1.24 6.22 -2.17; Ti 1.25 4.56 -2.17; Ti 3.74 2.90 -2.17; Ti 6.23 1.24 -2.17; Ti 4.57 9.54 -2.17; Ti -0.40 2.08 -2.17; Ti 2.08 0.42 -2.17; Ti 0.42 8.71 -2.17; Ti 7.06 7.88 -2.17; N 2.50 9.13 -2.15; N 4.99 7.47 -2.14; N 7.48 5.81 -2.15; N -1.65 8.30 -2.14; N 0.84 6.64 -2.14; N 3.33 4.98 -2.15; N 5.82 3.32 -2.14; N 8.31 1.66 -2.14; N -0.82 4.15 -2.15; N 1.67 2.49 -2.15; N 4.16 0.83 -2.15; N 0.01 0.00 -2.14; Ti 2.50 9.13 -0.15; Ti 4.99 7.47 -0.15; Ti 7.48 5.81 -0.15; Ti -1.65 8.30 -0.15; Ti 0.84 6.64 -0.15; Ti 3.33 4.98 -0.15; Ti 5.82 3.32 -0.15; Ti 8.31 1.66 -0.15; Ti -0.82 4.15 -0.15; Ti 1.67 2.49 -0.15; Ti 4.16 0.83 -0.15; Ti 0.01 0.00 -0.15; N 2.91 7.05 0.00; N 5.40 5.39 0.00; N 7.89 3.73 0.00; N -1.23 6.22 0.00; N 1.25 4.56 0.00; N 3.74 2.90 0.00; N 6.23 1.24 0.00; N 4.57 9.54 0.00; N -0.41 2.07 0.00; N 2.08 0.41 0.00; N 0.42 8.71 0.00; N 7.06 7.88 0.00"}, "layers": [{"copies": 1, "per_nm²": 0.9, "each_further_copy_eV": {"rev-vdW-DF2": -0.02, "r²SCAN+rVV10": -0.11, "optB88-vdW": -0.19, "RPBE": 0.54, "range": "0.73 eV, 340% of their mean size (0.17 eV without RPBE)", "signs": "differ, but only by RPBE's"}, "in_rev-vdW-DF2": {"copies_by_their_bonds": {"O to 1 Ti": 1}, "bonds_to_the_slab_Å": {"O–Ti": "1.85"}, "mean_bader_charge_e": -0.58, "work_function_eV": 3.33, "largest_move_of_a_slab_atom_Å": 0.33, "the_last_copy's_wavenumbers_cm-1": "56 87 91 191 208 445 1088 1118 1133 1406 1430 1434 2832 2867 2934", "structure_Å": "C 5.16 2.34 2.93; O 5.76 3.22 2.03"}}, {"copies": 2, "per_nm²": 1.9, "each_further_copy_eV": {"rev-vdW-DF2": -0.08, "r²SCAN+rVV10": -0.17, "optB88-vdW": -0.26, "RPBE": 0.52, "range": "0.78 eV, 303% of their mean size (0.18 eV without RPBE)", "signs": "differ, but only by RPBE's"}, "mean_of_all_copies_eV": {"rev-vdW-DF2": -0.05, "r²SCAN+rVV10": -0.14, "optB88-vdW": -0.22, "RPBE": 0.53}, "in_rev-vdW-DF2": {"copies_by_their_bonds": {"O to 1 Ti": 2}, "bonds_to_the_slab_Å": {"O–Ti": "1.84 to 1.85"}, "to_the_nearest_other_copy_Å": "3.67", "mean_bader_charge_e": -0.56, "work_function_eV": 3.42, "largest_move_of_a_slab_atom_Å": 0.34, "the_last_copy's_wavenumbers_cm-1": "54 78 90 191 209 442 1086 1117 1133 1407 1430 1433 2836 2877 2934", "structure_Å": "C 5.19 2.31 2.94; O 5.75 3.21 2.02; C 3.50 8.53 2.94; O 2.59 9.06 2.02"}}, {"copies": 4, "per_nm²": 3.7, "each_further_copy_eV": {"rev-vdW-DF2": -0.11, "r²SCAN+rVV10": -0.19, "optB88-vdW": -0.3, "RPBE": 0.54, "range": "0.84 eV, 295% of their mean size (0.19 eV without RPBE)", "signs": "differ, but only by RPBE's"}, "mean_of_all_copies_eV": {"rev-vdW-DF2": -0.08, "r²SCAN+rVV10": -0.17, "optB88-vdW": -0.26, "RPBE": 0.54}, "in_rev-vdW-DF2": {"copies_by_their_bonds": {"O to 1 Ti": 4}, "bonds_to_the_slab_Å": {"O–Ti": "1.84"}, "to_the_nearest_other_copy_Å": "3.64", "mean_bader_charge_e": -0.55, "work_function_eV": 3.55, "largest_move_of_a_slab_atom_Å": 0.34, "the_last_copy's_wavenumbers_cm-1": "66 87 106 200 205 453 1073 1121 1135 1411 1436 1441 2848 2913 2948", "structure_Å": "C 3.54 -0.19 2.93; O 4.08 0.73 2.02; C 6.86 4.79 2.93; O 7.40 5.71 2.02; C 0.14 5.67 2.93; O 0.78 6.53 2.02; C 7.61 0.70 2.93; O 8.24 1.55 2.02"}}, {"copies": 6, "per_nm²": 5.6, "each_further_copy_eV": {"rev-vdW-DF2": -0.09, "r²SCAN+rVV10": -0.18, "optB88-vdW": -0.29, "RPBE": 0.72, "range": "1.01 eV, 316% of their mean size (0.20 eV without RPBE)", "signs": "differ, but only by RPBE's"}, "mean_of_all_copies_eV": {"rev-vdW-DF2": -0.08, "r²SCAN+rVV10": -0.17, "optB88-vdW": -0.27, "RPBE": 0.6}, "in_rev-vdW-DF2": {"copies_by_their_bonds": {"O to 1 Ti": 6}, "bonds_to_the_slab_Å": {"O–Ti": "1.82 to 1.84"}, "to_the_nearest_other_copy_Å": "3.09 to 3.72", "mean_bader_charge_e": -0.52, "work_function_eV": 3.53, "largest_move_of_a_slab_atom_Å": 0.35, "the_last_copy's_wavenumbers_cm-1": "77 81 143 190 197 455 1082 1131 1136 1417 1438 1444 2872 2934 2946", "structure_Å": "C 1.68 5.94 2.99; O 0.97 6.60 1.98; C 5.65 8.27 3.03; O 5.04 7.51 2.02; C -1.80 4.95 2.87; O -1.00 4.22 1.98; C 0.89 1.83 3.05; O 1.65 2.40 2.01; C -0.78 9.17 2.89; O -1.59 8.45 2.00; C 4.93 3.89 3.03; O 5.74 3.36 2.01"}}, {"copies": 7, "per_nm²": 6.5, "each_further_copy_eV": {"rev-vdW-DF2": -0.08, "r²SCAN+rVV10": -0.15, "optB88-vdW": -0.28, "RPBE": 0.81, "range": "1.09 eV, 330% of their mean size (0.20 eV without RPBE)", "signs": "differ, but only by RPBE's"}, "mean_of_all_copies_eV": {"rev-vdW-DF2": -0.08, "r²SCAN+rVV10": -0.17, "optB88-vdW": -0.27, "RPBE": 0.63}, "in_rev-vdW-DF2": {"copies_by_their_bonds": {"O to 1 Ti": 7}, "bonds_to_the_slab_Å": {"O–Ti": "1.81 to 1.84"}, "to_the_nearest_other_copy_Å": "3.06 to 3.58", "mean_bader_charge_e": -0.52, "work_function_eV": 3.52, "largest_move_of_a_slab_atom_Å": 0.36, "the_last_copy's_wavenumbers_cm-1": "82 105 148 208 212 456 1078 1128 1137 1414 1438 1445 2863 2923 2939", "structure_Å": "C 1.53 5.95 3.07; O 0.96 6.61 1.98; C 7.46 0.74 2.88; O 8.22 1.49 1.98; C 5.89 7.73 3.14; O 5.07 7.49 2.02; C -1.85 4.79 2.89; O -0.96 4.23 1.96; C 0.81 1.69 2.94; O 1.62 2.36 2.00; C -0.78 9.17 2.89; O -1.59 8.45 2.00; C 4.76 3.92 2.92; O 5.67 3.38 1.99"}}, {"copies": 9, "per_nm²": 8.4, "each_further_copy_eV": {"rev-vdW-DF2": 0.19, "r²SCAN+rVV10": 0.09, "optB88-vdW": -0.01, "RPBE": 1.25, "range": "1.26 eV, 327% of their mean size (0.20 eV without RPBE)", "signs": "too near zero to tell"}, "mean_of_all_copies_eV": {"rev-vdW-DF2": -0.02, "r²SCAN+rVV10": -0.11, "optB88-vdW": -0.21, "RPBE": 0.77}, "in_rev-vdW-DF2": {"copies_by_their_bonds": {"O to 1 Ti": 9}, "bonds_to_the_slab_Å": {"O–Ti": "1.78 to 1.84"}, "to_the_nearest_other_copy_Å": "3.01 to 3.14", "mean_bader_charge_e": -0.51, "work_function_eV": 3.25, "largest_move_of_a_slab_atom_Å": 0.34, "the_last_copy's_wavenumbers_cm-1": "102 132 170 203 225 426 1120 1130 1136 1407 1425 1436 2878 2927 2981", "structure_Å": "C 5.04 7.80 3.33; O 5.04 7.48 1.98; C 8.74 7.98 3.29; O 9.13 8.19 1.98; C 4.40 1.00 3.34; O 4.13 0.88 1.98; C 8.17 1.37 3.32; O 8.30 1.64 1.96; C 11.50 1.24 2.67; O 10.94 0.19 1.96; C 10.37 4.76 3.24; O 10.03 4.25 1.99; C 6.65 4.44 2.71; O 5.93 3.50 1.96; C 5.89 -2.06 2.68; O 6.51 -1.03 1.96; C 3.16 4.35 3.25; O 3.24 4.91 1.98"}}, {"copies": 10, "per_nm²": 9.3, "each_further_copy_eV": {"rev-vdW-DF2": 0.73, "r²SCAN+rVV10": 0.49, "optB88-vdW": 0.54, "RPBE": 2.27, "range": "1.78 eV, 177% of their mean size (0.24 eV without RPBE)", "signs": "agree"}, "mean_of_all_copies_eV": {"rev-vdW-DF2": 0.05, "r²SCAN+rVV10": -0.05, "optB88-vdW": -0.14, "RPBE": 0.92}, "in_rev-vdW-DF2": {"copies_by_their_bonds": {"O to 1 Ti": 10}, "bonds_to_the_slab_Å": {"O–Ti": "1.79 to 1.85"}, "to_the_nearest_other_copy_Å": "2.97 to 3.02", "mean_bader_charge_e": -0.5, "work_function_eV": 3.28, "largest_move_of_a_slab_atom_Å": 0.35, "the_last_copy's_wavenumbers_cm-1": "145 214 224 252 278 437 1121 1126 1128 1412 1436 1440 2931 3002 3051", "structure_Å": "C -2.83 9.18 2.61; O -1.91 8.37 1.93; C 3.04 9.13 3.30; O 2.58 9.10 1.99; C 1.69 2.79 3.31; O 1.64 2.48 1.96; C 5.79 3.03 3.31; O 5.84 3.33 1.96; C 0.29 6.64 3.30; O 0.75 6.66 1.99; C 3.32 5.56 3.27; O 3.34 5.03 1.99; C 9.41 1.36 2.92; O 8.42 1.60 1.96; C -1.92 4.44 2.92; O -0.94 4.21 1.96; C 6.17 6.59 2.61; O 5.25 7.39 1.93; C 4.16 0.26 3.28; O 4.14 0.78 1.99"}}, {"copies": 11, "per_nm²": 10.2, "each_further_copy_eV": {"rev-vdW-DF2": 1.66, "r²SCAN+rVV10": 1.47, "optB88-vdW": 1.48, "RPBE": 2.99, "range": "1.52 eV, 80% of their mean size (0.19 eV without RPBE)", "signs": "agree"}, "mean_of_all_copies_eV": {"rev-vdW-DF2": 0.2, "r²SCAN+rVV10": 0.09, "optB88-vdW": 0.01, "RPBE": 1.11}, "in_rev-vdW-DF2": {"copies_by_their_bonds": {"O to 1 Ti": 11}, "bonds_to_the_slab_Å": {"O–Ti": "1.78 to 1.84"}, "to_the_nearest_other_copy_Å": "2.76 to 2.98", "mean_bader_charge_e": -0.5, "work_function_eV": 3.18, "largest_move_of_a_slab_atom_Å": 0.37, "the_last_copy's_wavenumbers_cm-1": "205 224 248 318 366 434 1105 1120 1138 1417 1437 1454 2946 3008 3048", "structure_Å": "C 9.48 0.84 2.51; O 8.45 1.53 1.88; C 1.45 2.34 3.42; O 1.60 2.39 2.04; C 0.30 6.87 3.28; O 0.73 6.71 1.97; C 5.47 3.39 3.27; O 5.84 3.31 1.94; C 2.61 5.00 3.15; O 3.33 5.00 1.97; C 2.59 9.80 3.25; O 2.53 9.20 1.99; C -2.91 9.01 2.52; O -1.85 8.37 1.89; C 4.56 7.38 3.25; O 5.00 7.51 1.94; C 3.88 0.36 3.28; O 4.11 0.81 1.99; C -3.30 6.18 3.34; O -3.34 5.87 1.99; C -1.54 3.82 3.19; O -0.87 4.08 2.00"}}, {"copies": 12, "per_nm²": 11.2, "each_further_copy_eV": {"rev-vdW-DF2": 1.71, "r²SCAN+rVV10": 1.42, "optB88-vdW": 1.57, "RPBE": 3.46, "range": "2.04 eV, 100% of their mean size (0.29 eV without RPBE)", "signs": "agree"}, "mean_of_all_copies_eV": {"rev-vdW-DF2": 0.32, "r²SCAN+rVV10": 0.2, "optB88-vdW": 0.14, "RPBE": 1.3}, "in_rev-vdW-DF2": {"copies_by_their_bonds": {"O to 1 Ti": 12}, "bonds_to_the_slab_Å": {"O–Ti": "1.80"}, "to_the_nearest_other_copy_Å": "2.70 to 2.82", "mean_bader_charge_e": -0.49, "work_function_eV": 3.31, "largest_move_of_a_slab_atom_Å": 0.35, "the_last_copy's_wavenumbers_cm-1": "220 245 261 351 366 464 1101 1118 1127 1401 1445 1459 2969 3043 3088", "structure_Å": "C -2.50 6.07 3.09; O -3.23 5.86 1.93; C 2.48 2.75 3.09; O 1.75 2.54 1.93; C 3.31 9.39 3.09; O 2.58 9.18 1.93; C 0.61 7.50 3.07; O 0.80 6.71 1.95; C 5.58 4.18 3.07; O 5.77 3.39 1.95; C -0.22 0.86 3.07; O -0.03 0.07 1.95; C -1.90 9.15 3.10; O -1.71 8.42 1.93; C 3.07 5.84 3.10; O 3.26 5.11 1.93; C 8.05 2.52 3.10; O 8.24 1.79 1.93; C 4.77 0.89 3.29; O 4.27 0.81 1.99; C 5.60 7.52 3.29; O 5.10 7.45 1.99; C -0.20 4.20 3.29; O -0.70 4.13 1.99"}}, {"copies": 13, "per_nm²": 12.1, "mean_of_all_copies_eV": {"rev-vdW-DF2": 0.77, "r²SCAN+rVV10": 0.66, "optB88-vdW": 0.59, "RPBE": 1.77}, "in_rev-vdW-DF2": {"copies_by_their_bonds": {"O to 1 Ti": 9, "O to 2 Ti": 4}, "bonds_to_the_slab_Å": {"O–Ti": "1.79 to 2.15"}, "to_the_nearest_other_copy_Å": "2.52 to 2.81", "mean_bader_charge_e": -0.52, "work_function_eV": 3.13, "largest_move_of_a_slab_atom_Å": 1.28, "the_last_copy_is_bonded": "O to 2 Ti", "the_last_copy's_wavenumbers_cm-1": "227 314 382 403 471 548 1017 1095 1126 1415 1462 1498 2994 3117 3168", "structure_Å": "C 0.18 6.21 2.99; O 0.77 6.73 1.86; C 0.45 -0.17 3.81; O 0.38 -0.17 2.41; C 2.77 5.52 4.13; O 2.95 5.45 2.74; C 6.72 -1.61 3.10; O 6.64 -0.91 1.91; C 7.43 3.21 2.68; O 6.88 2.37 1.70; C 7.90 5.85 3.43; O 7.58 5.87 2.07; C -0.36 3.26 3.13; O -0.65 3.92 1.94; C 5.00 0.81 3.26; O 4.49 0.78 1.97; C -1.06 8.72 3.05; O -1.68 8.24 1.92; C 5.45 7.32 3.18; O 4.98 7.53 1.90; C 2.31 2.28 2.82; O 1.96 3.17 1.79; C 8.61 0.65 2.97; O 9.14 1.20 1.79; C 4.85 3.78 3.44; O 4.72 3.77 2.03"}}], "denser_layers": "The search stopped once further copies bound over 3.5 eV more weakly than a lone one on PET-MAD. Beyond 12 in the cell further copies bind over 3.5 eV more weakly than a lone one in rev-vdW-DF2, so those rows are forced packings. A real layer may saturate well before that, or take up more by rebuilding the face further.", "whether_the_methods_agree_on_further_copies": {"margin_eV": 0.05, "on_each_member's_sign": {"agree": 3, "disagree": 5, "too_close_to_tell": 1}, "on_each_pair's_order": {"agree": 25, "disagree": 3, "too_close_to_tell": 8}}, "doubts": ["Some of these results are doubtful; see the notes after them."], "notes_on_the_results": {"doubts": ["With 13 in the cell, atoms of the slab move by up to 1.3 Å, which the listed structures don't show. So those energies include a lifting of atoms or a rebuilding of the face, which wasn't searched for itself. They can lie several eV a cell above the lowest, so no further copy's energy is listed between such a row and the next."]}, "run_times": ["a search for a fragment's layers with the learned potential PET-MAD (166 atoms): 4,638 s on 16 vCPUs (Intel Xeon).", "anneals by molecular dynamics, and relaxations with a learned potential, and not DFT, 10 runs (101 to 161 atoms): 117 to 177 s each on one shared H100.", "relaxations with a learned potential, and not DFT, 10 runs (101 to 161 atoms): 2 to 3 s each on one shared H100.", "rev-vdW-DF2 relaxation of a slab in our DFT code, 43 runs (96 to 161 atoms): 72 to 1,148 s each on 16 vCPUs (AMD EPYC, Intel Xeon).", "rev-vdW-DF2 single point on a slab in our DFT code, with a search for lower electronic states, 12 runs (96 to 161 atoms): 53 to 1,180 s each on 16 vCPUs (AMD EPYC, Intel Xeon).", "r²SCAN+rVV10 single point on a slab in our DFT code, with a search for lower electronic states, 11 runs (96 to 161 atoms): 141 to 364 s each on 16 vCPUs (AMD EPYC, Intel Xeon).", "optB88-vdW single point on a slab in our DFT code, with a search for lower electronic states, 11 runs (96 to 161 atoms): 53 to 305 s each on 16 vCPUs (AMD EPYC, Intel Xeon).", "RPBE single point on a slab in our DFT code, with a search for lower electronic states, 11 runs (96 to 161 atoms): 52 to 383 s each on 16 vCPUs (AMD EPYC, Intel Xeon).", "rev-vdW-DF2 force constants of an adsorbate by finite differences in our DFT code, 10 runs (101 to 161 atoms): 423 to 2,569 s each on 16 vCPUs (AMD EPYC, Intel Xeon)."]}